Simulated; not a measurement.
{"formula": "CaCu2Au10", "space_group": "Fmmm", "property": "orbital make-up of the electronic states", "method": {"name": "r²SCAN, with Löwdin's projections of the states", "program": "our DFT code", "known_error": "In our tests on 61 crystals, our DFT code and VASP agreed within 0.05 eV on a centre and 1 point on a share nine times in ten, but another choice of orbitals often changes a share by 10 to 60% of itself, and typically moves a centre by 0.1 eV, or by 0.3 for an early metal's d and 0.7 for a metal's p."}, "notes": ["Our DFT code projects the states on free atoms' orbitals, made orthogonal by Löwdin's method, and our own script averages over energy, so counts and shares are approximate.", "A shell's centre is the mean energy of the middle 80% of its filled states, over all its element's atoms, and its marks are the means around their 10% and 90% points. Its count includes its share of the bonds, so a formally empty shell has one too.", "Energies are from the Fermi level, and states are counted down to −12 eV. A shell may have gaps between its marks, so its centre is a mean and needn't be a level. Weight in a distant band can pull a mark far out, and the centre too.", "Densities of states are of both spins, and are converged to about 5%, except beside narrow peaks and in dips. Those at the Fermi level are averaged over about 0.1 eV, so beside a steep edge they take in its tail.", "The empty d shell of Ca is projected on for the shares, and not for the counts.", "The d shell of Ca is wide enough to take in part of the neighbours' states, so its weight at the Fermi level can be too high.", "These states are calculated without spin–orbit coupling, which would split Au 5d."], "caution": "Some of these results are doubtful; see the notes after them.", "structure": {"cell": {"a": 5.399, "b": 12.892, "c": 13.441}, "sites": [["Ca", "4a", 0, 0, 0], ["Cu", "8e", 0.25, 0.25, 0], ["Au", "8d", 0.25, 0, 0.25], ["Au", "16m", 0, 0.1114, 0.397], ["Au", "16m", 0, 0.1782, 0.1621]], "relaxed_in": "r²SCAN", "starting_structure": "a calculated one from the Alexandria database"}, "values": {"filled_shells": {"Cu 3d": {"electrons_per_atom": 9.8, "centre_eV": -2.57, "lower_mark_eV": -4.5, "upper_mark_eV": -1.7}, "Au 5d": {"electrons_per_atom": 9.8, "centre_eV": -4.35, "lower_mark_eV": -6.2, "upper_mark_eV": -2.4}}, "states_at_the_fermi_level_per_eV_per_atom": 0.27, "mean_states_per_eV_per_atom_in_ranges_from_the_fermi_level": {"−1.5 to 0 eV": 0.29, "−0.3 to 0 eV": 0.27, "0 to 0.3 eV": 0.27, "0 to 1.5 eV": 0.29}, "shares_at_the_fermi_level_percent": {"Au 5d": 22, "Cu 3d": 6, "Ca 3d": 6, "the rest": 66}, "states_at_the_fermi_level_per_eV_per_atom_of_its_element": {"Ca 3d": 0.2, "Cu 3d": 0.11, "Au 5d": 0.077}}, "ground_state": {"method": "r²SCAN", "program": "our DFT code", "energy_above_hull_meV_per_atom": 17, "magnetic_order": "none"}, "notes_on_the_results": {"notes": ["Within 1.5 eV of the Fermi level the density of states, per eV and atom and averaged over about 0.1 eV, is highest (0.37) at the lower end of that range. Within 1.5 eV of the Fermi level it is lowest (0.26) at −0.05 eV.", "The rest of the states lies in shells that aren't named, such as most elements' outer s, or in no orbital, as between the atoms. At the Fermi level it is so large that the named shells are a poor description. Most metals' empty p shells aren't projected on, so their neighbours' counts and shares take in part of that weight."]}, "run_times": {"this_property": ["Our DFT code, r²SCAN single point with density of states, 2 runs (13 atoms, 8×8×8 k-mesh, 14×14×14 k-mesh for the density of states): 57 to 59 s each on 16 vCPUs (AMD EPYC).", "Of these, the runs added for the analysis of the shells (methods run: r²SCAN) used 16 vCPU-minutes.", "Of these, the runs added for the analysis of the Fermi level (methods run: r²SCAN) used 15 vCPU-minutes.", "A calculation may also rest on runs that weren't added for it."]}}